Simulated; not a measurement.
{"formula": "ZnInSnCl5", "space_group": "C2/c", "property": "vacancy", "of": {"defect": "Cl vacancy", "charge": 0}, "method": {"name": "r²SCAN+rVV10 supercell, relaxed in a fixed cell", "program": "dft", "known_error": "In 25 pure metals the vacancy's energy was 0.3 eV from the measured one on average and up to 1.1 eV off, and five vacancies other than O's in compounds with a gap were 0.2 to 1.1 eV too low; no alloy or metallic compound was checked, and of magnetic compounds only two oxides, whose O vacancies were 0.3 and 0.9 eV too high."}, "notes": ["Only the neutral defect was calculated, though in a crystal with a gap a charged one may cost less.", "An element's sites are numbered in the order in which the structure lists them.", "The values leave out spin–orbit coupling.", "The remaining notes are on the crystal's structure and ground state.", "The gap of a halide in r²SCAN+rVV10 is typically 25 to 35% too narrow, by our tests."], "structure": {"cell": {"a": 8.878, "b": 12.123, "c": 9.565, "beta": 114.18}, "sites": [["Zn", "4e", 0, 0.3166, 0.25], ["In", "4e", 0, 0.6495, 0.25], ["Sn", "4a", 0, 0, 0], ["Cl", "4e", 0, 0.8918, 0.25], ["Cl", "8f", 0.1284, 0.2115, 0.1351], ["Cl", "8f", 0.1749, 0.4215, 0.4473]], "relaxed_in": "r²SCAN+rVV10", "starting_structure": "a calculated one from the Alexandria database"}, "values": {"formation_energy_with_its_atom_put_in_its_element_eV": null, "element_as": null, "change_of_net_moment_muB": null}, "ground_state": {"method": "r²SCAN+rVV10", "program": "dft", "energy_above_hull_meV_per_atom": 75, "magnetic_order": "none"}, "notes_on_the_results": {"notes": ["Its energy isn't settled. Of the 45 atoms over 5.1 Å away, it moves 24 by more than the 0.5 Å that is allowed. The largest such move is Cl's 1.42 Å, so the supercell may be too small for it, or the crystal unstable. The crystal itself has a lower form, into which the defect lets it relax. With the atom put back, the supercell of 64 atoms relaxes to 9 meV per atom under the crystal, or 0.55 eV in all. There Cl has moved furthest, by 2.03 Å, and to within 0.1 Å the space group is P1. In a supercell of 64 atoms that repeats every 12.1 Å, the calculation gave 2.81 eV for the vacancy on Cl3, against Cl₂ molecules. The vacancy is set against the supercell relaxed without it, which lies 0.55 eV under the undistorted crystal. The cell's net moment changed by 1.00 μB. A lone vacancy's energy in this crystal may be very different, so nothing here counts as a value. A learned potential (PET-OMat) finds the crystal itself ready to distort, as DFT does, so DFT started from the undistorted crystal. Other minima weren't looked for, and one may be lower."]}, "run_times": {"this_property": ["The learned potential PET-OMat, relaxations of a supercell with a vacancy (63 atoms, 3 defect positions): 83 s on 16 vCPUs (Intel Xeon).", "r²SCAN+rVV10 relaxation in a fixed cell, 7 runs (4 k-points): from 39 s (63 atoms, 13 steps) to 5.3 min (63 atoms, 24 steps) on 16 vCPUs (AMD EPYC), summing to 15 min.", "r²SCAN+rVV10 single point, 9 runs: from 16 s (63 atoms, 4 k-points, spin-polarised) to 3.0 min (63 atoms, 16 k-points, spin-polarised) on 16 vCPUs, summing to 9.2 min.", "r²SCAN+rVV10 single point (16 atoms, 16 k-points): 9 s on 4 vCPUs (AMD EPYC).", "Together these used 6.7 vCPU-hours.", "Its runs, timed or not, include those on the perfect crystal, but not any shared ones behind its element's energy."]}}